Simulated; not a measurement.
{"material": "NiAl(110) on C(110) (diamond structure)", "family": "metal films on covalent crystals", "design": {"metal": "NiAl(110)", "substrate": "diamond(110)"}, "interface": "NiAl(110) on C(110) (diamond structure)", "metal_structure": "caesium chloride", "model": "A clean film on a clean face, at 0 K. It is strained to a common cell with at least six of its atoms to a layer, and never to a smaller one or a multiple of that, even where the two lattices match, so it usually meets the face at many different sites. The work of adhesion is the work to part them, or twice the metal's surface energy if that is less. The contact angle follows from it by the Young–Dupré equation.", "method": "r²SCAN+rVV10 with PAW at 450 eV, in the DFT code. The learned potential PET-MAD searched for the face's reconstruction and the film's placing, and DFT relaxed the lowest that it found, with the ceramic's lower half held and the film's outer layers rigid. There is no dipole correction. Each material's crystal and surface energy, and an insulator's band edges, were calculated once beforehand, and aren't among this design's timed runs.", "check_against_measurements": {"summary": "This method failed its check. The work of adhesion was compared with published wetting, mostly read at second hand. Nearly all is of liquid drops, whose works were divided by 0.78, the median ratio of the liquids' measured tensions to the calculated surface energies. On 27 pairs, changes were 0.65 J/m² off, where 0.45 was allowed and predicting none gives 0.61, and the values were 0.7 J/m² too high on average, perhaps because the measured faces were oxidised. Changes of metal on one crystal were 0.44 off, against 0.70, and changes of crystal 0.92, against 0.36. The angle was not scored, and the height and the barrier are unchecked. Only six of the listed crystals were compared, and no film of Sb, Bi or a compound.", "properties": {}}, "warnings": ["The film is perfectly ordered, and none of its elements is let gather at a face. Its contact angle is only formal."], "work_of_adhesion_J_per_m2": 3.87, "work_to_part_J_per_m2": 3.87, "work_to_part_before_sides_relax_J_per_m2": 5.15, "work_to_part_by_PET_MAD_J_per_m2": 3.23, "given_back_as_sides_relax_J_per_m2": {"film": 0.17, "ceramic": 1.11}, "contact_angle_degrees": 20, "metal_surface_energy_J_per_m2": 2.0, "ceramic_surface_energy_mean_of_both_faces_J_per_m2": 5.98, "first_layer_above_highest_ceramic_atom_angstrom": 1.71, "first_layer_to_nearest_ceramic_atom": {"Al–C": {"least_angstrom": 2.11, "mean_angstrom": 2.14, "film_atoms": 3, "film_atoms_near_the_least": 3, "near_means_within_angstrom": 0.35}, "Ni–C": {"least_angstrom": 2.05, "mean_angstrom": 2.09, "film_atoms": 3, "film_atoms_near_the_least": 3, "near_means_within_angstrom": 0.35}}, "in_the_top_angstrom_of_a_cell_of_the_bare_face": "4 C", "area_angstrom2": 35.8, "film_principal_strains": [0.0168, 0.0168], "angle_as_laid_between_film_shortest_in_plane_bond_and_face_shortest_repeat_degrees": 19.5, "k_mesh": [5, 4, 1], "electron_barrier_with_HSE06_edges_eV": 4.03, "ceramic_HSE06_gap_on_its_mesh_eV": 5.34, "barrier_range_over_the_middle_atoms_eV": 0.16, "barrier_definition": "The bulk's HSE06 conduction edge, lined up on the electrostatic potential at the slab's middle atoms, less the slab's r²SCAN+rVV10 Fermi level. The range is the span of those atoms' line-ups. That span is between single sites of a thin, relaxed slab, and isn't the mean's error. In 173 test designs the innermost atoms alone moved the mean by at most about 0.25 eV.", "bulk_HSE06_and_r2SCAN_edges_seconds_on_16_CPUs": 7, "crystals": ["NiAl is indexed in Pm-3m, with a = 2.857 Å, as DFT relaxed it. It started from the Crystallography Open Database's entry 9008802, which PET-MAD relaxed first."], "structure_relaxed_by_PET_MAD": {"cell_angstrom": [[5.032, 0.0, 0.0], [0.0, 7.116, 0.0], [0.0, 0.0, 26.066]], "elements": ["C", "C", "C", "C", "C", "C", "C", "C", "C", "C", "C", "C", "C", "C", "C", "C", "C", "C", "C", "C", "C", "C", "C", "C", "C", "C", "C", "C", "C", "C", "C", "C", "C", "C", "C", "C", "C", "C", "C", "C", "C", "C", "C", "C", "C", "C", "C", "C", "C", "C", "C", "C", "C", "C", "C", "C", "Al", "Al", "Al", "Ni", "Ni", "Ni", "Al", "Al", "Al", "Ni", "Ni", "Ni", "Al", "Al", "Al", "Ni", "Ni", "Ni", "Al", "Al", "Al", "Ni", "Ni", "Ni"], "positions_angstrom": [[3.774, 2.775, 5.503], [3.774, 6.333, 5.503], [1.258, 2.775, 5.503], [1.258, 6.333, 5.503], [2.516, 7.011, 5.5], [2.516, 3.453, 5.5], [0.0, 7.011, 5.5], [0.0, 3.453, 5.5], [0.0, 0.923, 6.558], [0.0, 4.481, 6.558], [2.516, 0.923, 6.558], [2.516, 4.481, 6.558], [3.774, 1.745, 6.558], [3.774, 5.303, 6.558], [1.258, 1.745, 6.558], [1.258, 5.303, 6.558], [3.774, 2.672, 7.852], [3.774, 6.23, 7.852], [1.258, 2.672, 7.852], [1.258, 6.23, 7.852], [2.516, 7.113, 7.852], [2.516, 3.555, 7.852], [0.0, 7.113, 7.852], [0.0, 3.555, 7.852], [0.0, 0.89, 9.108], [0.0, 4.448, 9.108], [2.516, 0.89, 9.108], [2.516, 4.448, 9.108], [1.258, 1.779, 9.108], [1.258, 5.337, 9.108], [3.774, 1.779, 9.108], [3.774, 5.337, 9.108], [3.773, 2.665, 10.373], [3.774, 6.232, 10.367], [1.257, 2.665, 10.373], [1.259, 6.233, 10.367], [2.516, 7.12, 10.373], [2.515, 3.552, 10.367], [0.0, 7.12, 10.373], [-0.001, 3.552, 10.366], [-0.007, 0.899, 11.655], [0.0, 4.463, 11.616], [2.513, 0.899, 11.657], [2.519, 4.459, 11.614], [1.263, 1.771, 11.655], [1.258, 5.32, 11.617], [3.777, 1.773, 11.657], [3.77, 5.323, 11.613], [3.803, 2.73, 12.853], [3.738, 6.189, 12.87], [1.262, 2.727, 12.849], [1.229, 6.231, 12.847], [2.487, 7.055, 12.849], [2.55, 3.595, 12.875], [-0.008, 7.056, 12.844], [0.027, 3.558, 12.852], [3.918, 7.299, 14.637], [5.672, 4.874, 14.465], [7.426, 9.562, 14.628], [6.426, 7.285, 14.572], [3.149, 4.886, 14.488], [4.923, 9.564, 14.561], [5.671, 8.432, 16.587], [7.337, 6.055, 16.543], [4.008, 10.804, 16.536], [4.825, 6.026, 16.456], [6.521, 10.831, 16.454], [3.153, 8.43, 16.578], [3.995, 7.243, 18.546], [5.672, 4.871, 18.546], [7.35, 9.615, 18.546], [6.511, 7.243, 18.546], [3.156, 4.871, 18.546], [4.834, 9.615, 18.546], [5.672, 8.429, 20.566], [7.35, 6.057, 20.566], [3.995, 10.801, 20.566], [4.834, 6.057, 20.566], [6.511, 10.801, 20.566], [3.156, 8.429, 20.566]]}, "structure_relaxed_by_DFT": {"cell_angstrom": [[5.032, 0.0, 0.0], [0.0, 7.116, 0.0], [0.0, 0.0, 26.066]], "elements": ["C", "C", "C", "C", "C", "C", "C", "C", "C", "C", "C", "C", "C", "C", "C", "C", "C", "C", "C", "C", "C", "C", "C", "C", "C", "C", "C", "C", "C", "C", "C", "C", "C", "C", "C", "C", "C", "C", "C", "C", "C", "C", "C", "C", "C", "C", "C", "C", "C", "C", "C", "C", "C", "C", "C", "C", "Al", "Al", "Al", "Ni", "Ni", "Ni", "Al", "Al", "Al", "Ni", "Ni", "Ni", "Al", "Al", "Al", "Ni", "Ni", "Ni", "Al", "Al", "Al", "Ni", "Ni", "Ni"], "positions_angstrom": [[3.774, 2.775, 5.503], [3.774, 6.333, 5.503], [1.258, 2.775, 5.503], [1.258, 6.333, 5.503], [2.516, 7.011, 5.5], [2.516, 3.453, 5.5], [0.0, 7.011, 5.5], [0.0, 3.453, 5.5], [0.0, 0.923, 6.558], [0.0, 4.481, 6.558], [2.516, 0.923, 6.558], [2.516, 4.481, 6.558], [3.774, 1.745, 6.558], [3.774, 5.303, 6.558], [1.258, 1.745, 6.558], [1.258, 5.303, 6.558], [3.774, 2.672, 7.852], [3.774, 6.23, 7.852], [1.258, 2.672, 7.852], [1.258, 6.23, 7.852], [2.516, 7.113, 7.852], [2.516, 3.555, 7.852], [0.0, 7.113, 7.852], [0.0, 3.555, 7.852], [0.0, 0.89, 9.108], [0.0, 4.448, 9.108], [2.516, 0.89, 9.108], [2.516, 4.448, 9.108], [1.258, 1.779, 9.108], [1.258, 5.337, 9.108], [3.774, 1.779, 9.108], [3.774, 5.337, 9.108], [3.773, 2.665, 10.372], [3.775, 6.234, 10.364], [1.257, 2.665, 10.373], [1.259, 6.236, 10.368], [2.516, 7.119, 10.372], [2.515, 3.55, 10.364], [0.001, 7.12, 10.373], [-0.001, 3.549, 10.367], [-0.007, 0.9, 11.655], [0.001, 4.468, 11.607], [2.513, 0.898, 11.655], [2.519, 4.459, 11.603], [1.264, 1.77, 11.655], [1.257, 5.315, 11.608], [3.777, 1.772, 11.654], [3.771, 5.323, 11.602], [3.804, 2.727, 12.847], [3.74, 6.193, 12.852], [1.273, 2.726, 12.842], [1.226, 6.231, 12.834], [2.485, 7.055, 12.843], [2.55, 3.59, 12.855], [-0.017, 7.057, 12.839], [0.031, 3.558, 12.837], [3.936, 7.294, 14.637], [5.669, 4.878, 14.476], [7.409, 9.571, 14.626], [6.476, 7.273, 14.596], [3.149, 4.884, 14.468], [4.876, 9.582, 14.586], [5.672, 8.434, 16.591], [7.352, 6.046, 16.542], [3.993, 10.819, 16.535], [4.843, 6.036, 16.484], [6.504, 10.829, 16.483], [3.155, 8.436, 16.598], [3.995, 7.247, 18.54], [5.672, 4.875, 18.54], [7.35, 9.619, 18.54], [6.511, 7.247, 18.54], [3.156, 4.875, 18.54], [4.834, 9.619, 18.54], [5.672, 8.433, 20.561], [7.35, 6.061, 20.561], [3.995, 10.805, 20.561], [4.834, 6.061, 20.561], [6.511, 10.805, 20.561], [3.156, 8.433, 20.561]]}, "run_times": ["search of a film's placings with PET-MAD (80 atoms): 55 s on 16 vCPUs (AMD EPYC).", "r²SCAN+rVV10 relaxation of a slab, 5 runs (24 to 80 atoms): 32 to 168 s each on 16 vCPUs (AMD EPYC, Intel Xeon).", "r²SCAN+rVV10 levels of a slab (80 atoms): 57 s on 16 vCPUs (Intel Xeon)."]}